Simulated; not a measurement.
{"step": "CH3C(CH)(O)O* → CH3C(O)O* + CH*", "face": "Ru(10-11)", "about": "Part of a network of reactions for the thermal atomic layer deposition of Ru on itself. The slab was cut from the crystal at rev-vdW-DF2's lattice (a = 2.711, c = 4.276 Å), and is 6.5 Å thick, with its lowest 50% of atoms held. In rev-vdW-DF2 its surface energy is 10% above that of the lowest face that was tried, (0001). In rev-vdW-DF2's tests of this slab with Cl, CO and an adatom, a finer k-mesh than the energies' moved an energy of adsorption by up to 0.02 eV (1.0%), a wider cell (where the site was the same) by 0.008 eV (0.4%), and more held layers by 0.09 eV (4.8%), where the percentages are of those energies' mean size.", "method": "Plane-wave PAW DFT in our DFT code. rev-vdW-DF2 made the structures and vibrations, from starts that learned potentials proposed, and r²SCAN+rVV10, optB88-vdW and RPBE are single points on those structures. optB88-vdW is close kin to rev-vdW-DF2, so their agreement shows little, and RPBE has no dispersion, so it binds large fragments too weakly. A star marks what is adsorbed. Each fragment is alone in its cell on a clean face, where a film that grows is crowded and rough. Energies are electronic, with no zero-point energy unless they say so. The slab is Ru56, with its lowest 28 atoms held, in a cell of 0.93 nm² by 25 Å, with a dipole correction. Its k-mesh is 2×2 shifted for structures and 3×3 for energies, which are extrapolated from a Gaussian smearing of 0.2 eV. Each energy had a search for lower electronic states. rev-vdW-DF2's also tested for a magnet, and the other methods have spin only where it found one. Wavenumbers are with the slab held still, so by the reduced mass the stretch of a bond to one of its atoms is too low, by up to about half where that atom is much the lighter. Reactants and products are each at their lowest found, and apart, from runs that aren't among those timed here. Atoms count as bonded within 1.22 times the sum of their covalent radii plus 0.1 Å, and hollows of different stacking aren't told apart.", "search": "The learned potential PET-MAD began 18 scans and 40 guesses with the bonds half made, and refined the lowest, which it also tried at 24 other places. Another learned potential climbed from 32 copies of the lowest tops. DFT tried 2 of the lowest paths, and a lower one may exist. Moves between sites and conformers are taken to be faster than the step. One calculator jumped between all these structures, which is the likely cause of any warning on its trajectory's energy.", "known_errors": ["Against 15 barriers of small molecules on Ru, Rh, Ir and NiAl, derived from measurements (three are those of functionals that match molecular beams, one of them RPBE), the mean absolute error was 0.41 eV (46% of the mean size) in rev-vdW-DF2, 0.50 (55%) in r²SCAN+rVV10, 0.35 (39%) in optB88-vdW and 0.16 (18%) in RPBE. On average rev-vdW-DF2 put the 7 from the gas 0.56 eV (77%) too low, the 5 splittings on the surface 0.29 eV (31%) too low and the 3 recombinations 0.28 eV (22%) too high. In rev-vdW-DF2, 29 differences between them of over 0.2 eV (0.87 on average) were 58% off, and 86% had the right sign. So rev-vdW-DF2 missed our pass mark (0.2 eV and 25%, with differences under 50% off and 85% right in sign). RPBE met it. Trends between faces are barely tested. No measured case had a halogen, a precursor or a large ligand, or was on Mo or a silicide.", "A random 162 steps were searched again on PET-MAD alone, about three times as hard and from another seed. In rev-vdW-DF2 its top was over 0.1 eV lower (about 14% of a typical barrier) in 24, and that much higher in 11. Only 10 of the lower ones were converged saddles that lead to the products, and those were at most 0.5 eV lower.", "As a test of the program alone, VASP made r²SCAN+rVV10 single points on the same structures for 1099 steps of smaller fragments without spin. Its barriers differed from our DFT code's by a mean 0.004 eV (0.6% of their mean size), and by at most 0.03."], "outcome": "The top is a saddle that was converged on DFT's forces, with a negative curvature along its mode. DFT relaxations from its two sides gave the structures before and after it. Those could stop at 0.05 eV/Å, so either may be a shelf and no true minimum.", "top_above_the_reactants_eV": {"rev-vdW-DF2": 0.24, "r²SCAN+rVV10": 0.22, "optB88-vdW": 0.26, "RPBE": 0.23, "range": "0.04 eV, 17% of their mean size (0.04 eV without RPBE)"}, "reaction_energy_eV": {"rev-vdW-DF2": -1.42, "r²SCAN+rVV10": -1.44, "optB88-vdW": -1.43, "RPBE": -1.84, "range": "0.42 eV, 27% of their mean size (0.02 eV without RPBE)", "signs": "agree"}, "rates": {"about": "By transition-state theory, at kT/h over the highest in free energy of the top and the two sides, with no tunnelling, diffusion or count of equivalent paths. Where two fragments meet, a constant is per site, and is to be multiplied by both coverages. The adsorbate's atoms vibrate harmonically on a rigid slab, with imaginary modes and those under 50 cm⁻¹ raised to that, which understates the entropy of what is loosely bound.", "°C": [200, 300, 400], "forward": {"rev-vdW-DF2_zero_point_change_to_the_top_eV": -0.05, "rev-vdW-DF2_prefactor_over_the_top_at_300_°C_per_s": "1.2e+13", "log10_rate_constant_per_s": {"rev-vdW-DF2": [11.0, 11.4, 11.7], "r²SCAN+rVV10": [11.2, 11.6, 11.8], "optB88-vdW": [10.7, 11.2, 11.5], "RPBE": [11.1, 11.5, 11.8], "range": [0.5, 0.4, 0.3], "range_without_RPBE": [0.5, 0.4, 0.3]}}, "backward": {"rev-vdW-DF2_zero_point_change_to_the_top_eV": -0.01, "rev-vdW-DF2_prefactor_over_the_top_at_300_°C_per_s": "1.5e+11", "log10_rate_constant_per_s": {"rev-vdW-DF2": [-6.3, -3.3, -1.2], "r²SCAN+rVV10": [-6.4, -3.3, -1.2], "optB88-vdW": [-6.7, -3.6, -1.5], "RPBE": [-10.7, -6.9, -4.3], "range": [4.4, 3.6, 3.1], "range_without_RPBE": [0.4, 0.3, 0.3]}}}, "in_rev-vdW-DF2": {"apart": {"CH3C(CH)(O)O*": "C to 3 Ru; O to 2 Ru (×2)", "CH3C(O)O*": "O to 1 Ru (×2)", "CH*": "C to 4 Ru"}, "along_the_path": {"before": {"eV_against_the_top_on_the_structures_mesh": -0.23, "parting_C1–C3_Å": 1.55, "bonded": "C to 3 Ru; O to 2 Ru (×2)"}, "top": {"eV_against_the_top_on_the_structures_mesh": 0.0, "parting_C1–C3_Å": 1.9, "bonded": "C to 3 Ru; O to 2 Ru (×2)"}, "after": {"eV_against_the_top_on_the_structures_mesh": -0.89, "parting_C1–C3_Å": 3.32, "bonded": "C to 3 Ru; O to 1 Ru (×2)"}}, "at_the_top": {"bonds_to_the_slab_Å": {"C1–Ru(s)": [2.07, 2.08, 2.12], "O8–Ru(s)": [2.1, 2.15], "O9–Ru(s)": [2.1, 2.15]}, "own_bonds_Å": {"C1–H2": 1.1, "C1–C3": 1.9, "C3–C4": 1.51, "C4–H5": 1.1, "C4–H6": 1.1, "C4–H7": 1.1, "C3–O8": 1.37, "C3–O9": 1.37}, "bader_charge_e": -1.25, "bader_charges_e": {"C1": -0.56, "H2": 0.07, "C3": 1.13, "C4": 0.05, "H5": 0.03, "H6": 0.04, "H7": 0.03, "O8": -1.02, "O9": -1.02}, "work_function_eV": {"clean": 5.2, "with_it": 4.47}, "d_band_centre_of_the_bonded_atoms_when_clean_eV": -1.38, "largest_move_of_a_slab_atom_Å": 0.19, "wavenumbers_cm-1": "439i 139 150 214 256 277 319 359 395 495 547 555 615 728 810 862 918 1011 1097 1160 1341 1420 1424 2951 3002 3031 3063", "structure_Å": "C1 0.00 0.00 1.40; H2 -0.57 0.00 2.34; C3 1.79 0.00 2.03; C4 1.68 0.00 3.54; H5 1.15 0.90 3.88; H6 2.70 0.00 3.95; H7 1.15 -0.91 3.88; O8 2.32 -1.16 1.54; O9 2.31 1.16 1.54; Ru(s) -1.33 0.00 -0.26; Ru(s) 0.77 1.46 0.14; Ru(s) 0.77 -1.45 0.14; Ru(s) 3.48 -1.36 -0.26; Ru(s) 3.49 1.36 -0.26"}}, "run_times": ["a search for a fragment's poses with the learned potential PET-MAD (65 atoms): 498 s on 16 vCPUs (AMD EPYC).", "a search for a step's saddles with the learned potential PET-MAD (65 atoms): 545 s on 16 vCPUs (AMD EPYC).", "rev-vdW-DF2 search for a saddle and its ends in our DFT code, with the learned potential PET-MAD choosing the steps (65 atoms): 713 s on 16 vCPUs (AMD EPYC).", "rev-vdW-DF2 relaxation of a slab in our DFT code (56 atoms): 27 s on 16 vCPUs (AMD EPYC).", "rev-vdW-DF2 single point on a slab in our DFT code, with a search for lower electronic states, 3 runs (56 to 65 atoms): 19 to 386 s each on 16 vCPUs (AMD EPYC).", "r²SCAN+rVV10 single point on a slab in our DFT code, with a search for lower electronic states, 2 runs (56 to 65 atoms): 107 to 166 s each on 16 vCPUs (AMD EPYC).", "optB88-vdW single point on a slab in our DFT code, with a search for lower electronic states, 2 runs (56 to 65 atoms): 57 to 68 s each on 16 vCPUs (AMD EPYC, Intel Xeon).", "RPBE single point on a slab in our DFT code, with a search for lower electronic states, 2 runs (56 to 65 atoms): 29 to 37 s each on 16 vCPUs (AMD EPYC).", "searches for saddles and their ends with a learned potential, and not DFT (65 atoms): 15 s on one shared H100.", "rev-vdW-DF2 force constants of an adsorbate by finite differences in our DFT code, 2 runs (65 atoms): 392 to 1,284 s each on 16 vCPUs (Intel Xeon)."]}